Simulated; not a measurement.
{"material": "amorphous SiO₂/largely crystalline HfO₂ with an oxide layer of 75% W and 25% Pb", "family": "dipole layers between amorphous silica and largely crystalline hafnia", "design": {"dopant": "Pb", "codopant": "W", "share": 75}, "added_cations_1e14_per_cm2": {"Pb": 1.81, "W": 5.44}, "method": "Learned potentials made this structure. NEP89 quenched the two films, and PET-MAD relaxed them, and then, with every mass set to 25 u, melted the middle of the stack at 5000 K, held it at 3200 K for 4.5 ps, cooled it to 1400 K in 9 ps and then to 100 K, and relaxed it. r²SCAN at 500 eV (PAW, Γ point, dipole correction) then relaxed it for up to 12 steps, towards 0.12 eV/Å. Atoms tagged 0 stayed where the potentials put them, and those tagged 2 moved as one body. The undoped stacks' and crystalline oxides' values were calculated beforehand in the DFT code, with the same PAW files. A threshold shift is the vacuum step of a blank, which is the same stack with a layer of HfO₂, less this stack's.", "check_against_measurements": "This method missed its check: for six elements, differences between mean shifts were 0.32 V off, where 0.25 was allowed and predicting no change gives 0.44. That supports a large change's direction, and not its size. The other quantities are unchecked. No measured shift was compared for Pb. No measured shift was compared for W.", "limits": "There is no silicon channel, gate metal or fixed charge, and the layer was put at the interface by hand. The potentials have no explicit long-range electrostatics. PET-MAD's energies favour large dipoles more than r²SCAN's do, so it probably exaggerates differences between layers. The slab's free faces can set its gap. The melt's height is fixed by an assumed volume for each oxide, which the added thickness mostly repeats.", "note": "This is one small glass. Its step scatters from glass to glass by 0.6 to 1.2 V, depending on the layer, so only the mean of many is a prediction. A state's shares are as the DFT code divides it among the atoms, and another division would give other shares.", "zero_of_the_shifts": "The blank only adds HfO₂ to HfO₂, which should shift nothing, yet its vacuum step lies 0.26 ± 0.05 V from that of the stack with no layer, for an unknown cause. So the zero of these shifts is unsure by about that much, and those from the blank were mostly more negative than the measured ones.", "threshold_shift_of_all_cells_V": {"mean": -0.523, "standard_error": 0.065, "cells": 128, "mean_from_the_stack_with_no_layer": -0.258}, "r2SCAN": {"vacuum_step_hafnia_less_silica_eV": -0.246, "slab_gap_eV": 2.747, "highest_filled_state_shares": {"O": 0.95, "Si": 0.0, "Hf": 0.05, "W": 0.0, "Pb": 0.0}, "lowest_empty_state_shares": {"O": 0.38, "Si": 0.02, "Hf": 0.03, "W": 0.57, "Pb": 0.01}, "threshold_shift_V": -1.373, "largest_force_left_eV_per_angstrom": 0.103, "dopants": {"Pb": {"effective_coordination_number": 2.66, "oxygen_bond_angstrom": 2.252, "share_of_its_oxygens_on_Si": 1.0, "share_of_its_oxygens_on_Hf": 0.0}, "W": {"effective_coordination_number": 4.33, "oxygen_bond_angstrom": 1.827, "share_of_its_oxygens_on_Si": 0.18, "share_of_its_oxygens_on_Hf": 0.64}}, "Si_O_Si_bridges": 43, "oxygens_on_one_Si": 10, "O_O_bonds": 0}, "structure_from_the_learned_potentials": {"cell_angstrom": [10.5, 10.5, 31.0], "elements": "O O O O O O Si Si O Si Si O Si Si O O O Si O O O O O Si O Si O O O O O O Si O O Si Si Si O Si O O O O Si O O O Si O O Si Si Si O Si O O O Si O Si O O O Si O O O Si O O O Hf O Hf O O Hf O O O O O Hf Hf O O O O O O Hf O Hf O O O O Hf O O O O O O Hf Hf Hf Hf O O Hf O O O Hf Hf O O O Hf O O O Hf Hf Hf O Hf O O O Hf Hf O O Hf O O O O O Hf O O O O W W Pb O Pb O O O O O W O O O O W O O O O W O W O", "tags": "0100101101011100000011111000011001011101100101010000111000100011111111112112211222121222121121121111222111121211222221222121222221211211121121111111111111111111111111111111", "positions_angstrom": [[6.141, 8.973, 7.632], [0.01, 3.497, 12.876], [9.391, 1.949, 9.391], [10.166, 5.298, 6.585], [0.708, 7.807, 10.318], [6.963, 2.756, 8.744], [8.353, 3.199, 9.48], [9.186, 3.706, 13.785], [1.742, 6.793, 5.813], [4.786, 8.788, 10.752], [8.683, 5.002, 7.192], [8.654, 0.218, 11.384], [6.627, 2.605, 14.332], [1.255, 9.118, 15.058], [5.403, 3.307, 6.786], [3.148, 7.397, 7.99], [1.824, 9.548, 8.315], [3.17, 6.574, 6.586], [3.683, 3.306, 8.764], [4.172, 9.455, 9.381], [6.372, 9.08, 11.08], [6.258, 0.835, 12.223], [9.114, 6.171, 10.876], [3.444, 3.42, 10.383], [4.667, 7.214, 10.449], [0.199, 6.823, 6.336], [8.494, 9.266, 6.908], [4.538, 7.1, 5.857], [6.724, 8.22, 5.336], [4.246, 2.115, 10.959], [2.44, 4.426, 13.552], [7.877, 6.436, 6.97], [0.592, 8.653, 8.902], [1.955, 3.461, 11.049], [10.077, 9.801, 9.385], [9.028, 0.41, 9.832], [10.407, 6.94, 11.48], [7.266, 10.091, 11.995], [7.638, 0.006, 9.146], [8.052, 5.152, 11.548], [3.862, 1.214, 13.29], [3.407, 5.007, 6.837], [8.854, 4.558, 8.765], [0.965, 5.814, 11.936], [5.357, 8.448, 6.275], [8.348, 4.977, 13.142], [4.016, 9.436, 6.617], [5.663, 3.129, 13.117], [8.147, 7.855, 6.126], [7.968, 3.675, 6.506], [6.979, 1.038, 6.798], [7.304, 10.127, 7.619], [5.028, 1.851, 12.337], [5.247, 5.756, 10.259], [8.158, 2.417, 13.812], [4.506, 4.257, 7.753], [0.11, 7.644, 7.738], [5.345, 5.358, 8.666], [7.8, 9.401, 13.347], [3.329, 9.028, 8.065], [9.567, 7.525, 5.358], [6.842, 2.643, 7.134], [8.144, 3.611, 11.01], [2.456, 10.059, 14.373], [3.855, 9.217, 11.974], [9.125, 8.657, 13.965], [4.185, 4.741, 10.922], [8.605, 8.003, 15.345], [6.608, 5.684, 11.108], [1.374, 4.297, 12.389], [9.804, 7.801, 12.719], [10.379, 9.66, 14.344], [10.433, 3.686, 25.662], [1.937, 0.345, 17.905], [1.65, 5.001, 16.472], [10.431, 10.376, 24.136], [5.181, 9.258, 23.849], [4.75, 3.017, 20.405], [5.314, 6.669, 21.554], [5.181, 6.536, 23.65], [5.182, 4.006, 23.84], [6.929, 3.686, 25.659], [3.444, 0.607, 21.936], [8.681, 9.261, 23.844], [5.283, 1.288, 21.388], [6.931, 5.124, 24.13], [10.434, 6.492, 25.602], [10.429, 1.242, 25.613], [6.951, 10.469, 22.018], [1.68, 9.256, 23.845], [10.283, 5.297, 21.919], [3.607, 5.45, 21.915], [1.68, 7.784, 25.234], [5.854, 0.313, 19.782], [3.385, 4.651, 20.168], [8.682, 4.011, 23.848], [7.768, 5.747, 16.915], [8.058, 7.574, 19.492], [2.345, 8.433, 21.444], [6.966, 9.178, 20.27], [5.189, 1.285, 23.652], [8.681, 6.538, 23.647], [3.428, 8.932, 25.664], [0.118, 10.484, 21.981], [1.539, 0.302, 19.936], [1.336, 5.155, 19.253], [6.754, 3.936, 20.287], [1.681, 2.537, 25.238], [8.601, 6.569, 21.37], [5.18, 7.785, 25.236], [1.067, 8.403, 19.072], [1.661, 2.501, 17.892], [10.433, 5.122, 24.13], [3.432, 6.489, 25.606], [1.686, 6.533, 23.648], [10.429, 8.933, 25.661], [3.431, 10.37, 24.136], [8.276, 7.678, 17.327], [6.93, 6.492, 25.605], [6.932, 8.934, 25.662], [8.682, 1.291, 23.653], [1.642, 1.498, 21.591], [1.683, 4.004, 23.844], [4.861, 9.311, 15.324], [3.432, 3.683, 25.661], [3.432, 5.122, 24.131], [8.68, 7.788, 25.232], [5.183, 2.538, 25.235], [3.434, 1.241, 25.605], [8.604, 1.253, 21.508], [1.677, 1.284, 23.655], [7.006, 7.838, 21.825], [3.595, 9.619, 18.377], [6.931, 10.376, 24.137], [10.463, 4.156, 20.368], [10.229, 2.463, 21.442], [8.59, 4.917, 20.057], [8.682, 2.538, 25.239], [2.007, 3.284, 20.805], [6.886, 5.304, 21.958], [6.936, 1.244, 25.613], [9.671, 3.746, 17.767], [6.987, 2.525, 21.717], [1.45, 6.669, 17.904], [5.379, 5.413, 19.946], [3.2, 7.369, 16.956], [10.289, 0.73, 17.918], [9.474, 4.013, 15.382], [0.737, 3.449, 16.64], [4.183, 0.342, 15.043], [2.164, 0.039, 12.129], [5.812, 1.341, 14.989], [3.236, 6.276, 14.475], [6.77, 3.743, 18.22], [5.074, 8.167, 20.165], [3.282, 6.596, 19.228], [8.001, 1.872, 16.945], [1.305, 9.529, 16.617], [7.91, 3.996, 16.894], [8.293, 2.16, 19.585], [1.005, 2.37, 15.339], [3.422, 0.963, 16.524], [10.108, 7.932, 21.399], [0.9, 9.009, 20.768], [10.078, 6.974, 17.504], [5.899, 7.805, 17.626], [8.749, 10.292, 20.08], [7.845, 9.714, 17.791], [4.291, 7.97, 18.338], [6.729, 3.761, 15.472], [8.583, 0.809, 18.279], [1.471, 7.563, 14.783]]}, "structure_after_r2SCAN": {"cell_angstrom": [10.5, 10.5, 31.0], "elements": "O O O O O O Si Si O Si Si O Si Si O O O Si O O O O O Si O Si O O O O O O Si O O Si Si Si O Si O O O O Si O O O Si O O Si Si Si O Si O O O Si O Si O O O Si O O O Si O O O Hf O Hf O O Hf O O O O O Hf Hf O O O O O O Hf O Hf O O O O Hf O O O O O O Hf Hf Hf Hf O O Hf O O O Hf Hf O O O Hf O O O Hf Hf Hf O Hf O O O Hf Hf O O Hf O O O O O Hf O O O O W W Pb O Pb O O O O O W O O O O W O O O O W O W O", "tags": "0100101101011100000011111000011001011101100101010000111000100011111111112112211222121222121121121111222111121211222221222121222221211211121121111111111111111111111111111111", "positions_angstrom": [[6.141, 8.973, 7.632], [0.116, 3.494, 12.831], [9.391, 1.949, 9.391], [10.166, 5.298, 6.585], [0.741, 7.803, 10.298], [6.963, 2.756, 8.744], [8.354, 3.198, 9.48], [9.317, 3.704, 13.767], [1.742, 6.793, 5.813], [4.833, 8.814, 10.752], [8.683, 5.002, 7.192], [8.697, 0.212, 11.382], [6.797, 2.612, 14.352], [1.466, 9.097, 14.988], [5.403, 3.307, 6.786], [3.148, 7.397, 7.99], [1.824, 9.548, 8.315], [3.17, 6.574, 6.586], [3.683, 3.306, 8.764], [4.172, 9.455, 9.381], [6.425, 9.087, 11.091], [6.353, 0.808, 12.295], [9.173, 6.151, 10.881], [3.546, 3.408, 10.393], [4.715, 7.239, 10.453], [0.199, 6.823, 6.336], [8.494, 9.266, 6.908], [4.538, 7.1, 5.857], [6.724, 8.22, 5.336], [4.461, 2.167, 10.939], [2.548, 4.445, 13.526], [7.877, 6.436, 6.97], [0.592, 8.653, 8.902], [2.074, 3.376, 11.079], [10.077, 9.801, 9.385], [9.033, 0.409, 9.829], [10.492, 6.901, 11.462], [7.344, 10.056, 12.032], [7.638, 0.006, 9.146], [8.099, 5.148, 11.556], [3.975, 1.306, 13.279], [3.407, 5.007, 6.837], [8.854, 4.558, 8.765], [1.069, 5.767, 11.834], [5.357, 8.448, 6.275], [8.432, 4.958, 13.14], [4.016, 9.436, 6.617], [5.843, 3.156, 13.132], [8.147, 7.855, 6.126], [7.968, 3.675, 6.506], [6.979, 1.038, 6.798], [7.304, 10.127, 7.619], [5.179, 1.894, 12.351], [5.29, 5.778, 10.261], [8.312, 2.397, 13.802], [4.506, 4.257, 7.753], [0.11, 7.644, 7.738], [5.345, 5.358, 8.666], [7.938, 9.34, 13.347], [3.329, 9.028, 8.065], [9.567, 7.525, 5.358], [6.842, 2.643, 7.134], [8.152, 3.606, 11.009], [2.599, 10.126, 14.318], [3.928, 9.286, 11.973], [9.29, 8.631, 13.965], [4.227, 4.766, 10.921], [8.832, 8.001, 15.374], [6.659, 5.7, 11.1], [1.487, 4.285, 12.37], [9.934, 7.742, 12.729], [10.566, 9.627, 14.3], [10.852, 3.729, 25.688], [2.2, 0.217, 17.906], [1.951, 5.015, 16.477], [10.85, 10.419, 24.163], [5.6, 9.301, 23.876], [5.152, 3.055, 20.454], [5.712, 6.716, 21.575], [5.599, 6.579, 23.676], [5.601, 4.049, 23.866], [7.348, 3.73, 25.686], [3.86, 0.634, 21.952], [9.1, 9.304, 23.87], [5.7, 1.326, 21.417], [7.35, 5.168, 24.156], [10.852, 6.535, 25.628], [10.848, 1.286, 25.64], [7.359, 10.501, 22.037], [2.099, 9.299, 23.871], [10.692, 5.34, 21.95], [4.012, 5.494, 21.938], [2.099, 7.827, 25.26], [6.286, 0.37, 19.8], [3.782, 4.687, 20.204], [9.101, 4.054, 23.874], [8.09, 5.722, 16.931], [8.403, 7.544, 19.51], [2.693, 8.492, 21.431], [7.369, 9.207, 20.272], [5.608, 1.328, 23.679], [9.1, 6.582, 23.674], [3.847, 8.975, 25.69], [0.536, 10.504, 22.006], [1.9, 0.37, 19.95], [1.679, 5.16, 19.262], [7.139, 3.978, 20.322], [2.1, 2.58, 25.265], [8.988, 6.582, 21.397], [5.599, 7.828, 25.263], [1.468, 8.543, 19.009], [1.918, 2.453, 17.859], [10.852, 5.166, 24.157], [3.85, 6.532, 25.632], [2.104, 6.576, 23.674], [10.848, 8.976, 25.687], [3.85, 10.413, 24.162], [8.575, 7.658, 17.363], [7.349, 6.536, 25.631], [7.35, 8.977, 25.689], [9.101, 1.334, 23.679], [2.066, 1.532, 21.62], [2.102, 4.047, 23.87], [5.006, 9.312, 15.208], [3.851, 3.727, 25.687], [3.851, 5.165, 24.157], [9.099, 7.832, 25.258], [5.602, 2.582, 25.261], [3.852, 1.285, 25.631], [9.021, 1.266, 21.536], [2.096, 1.327, 23.682], [7.402, 7.878, 21.836], [3.958, 9.62, 18.347], [7.35, 10.419, 24.164], [10.86, 4.168, 20.439], [10.64, 2.484, 21.505], [8.994, 4.919, 20.097], [9.1, 2.581, 25.265], [2.415, 3.318, 20.846], [7.279, 5.344, 21.981], [7.354, 1.287, 25.639], [9.961, 3.74, 17.717], [7.409, 2.554, 21.722], [1.773, 6.68, 17.938], [5.767, 5.458, 19.971], [3.511, 7.353, 16.972], [10.587, 0.634, 17.879], [9.678, 3.998, 15.339], [1.042, 3.443, 16.629], [4.331, 0.356, 14.988], [2.242, 0.128, 12.12], [5.959, 1.357, 14.989], [3.45, 6.206, 14.52], [7.122, 3.715, 18.269], [5.468, 8.186, 20.131], [3.627, 6.611, 19.253], [8.311, 1.839, 16.951], [1.573, 9.441, 16.556], [8.208, 3.97, 16.891], [8.736, 2.15, 19.601], [1.283, 2.416, 15.285], [3.595, 0.921, 16.5], [10.478, 7.961, 21.337], [1.254, 9.076, 20.752], [10.406, 7.008, 17.534], [6.232, 7.774, 17.588], [9.174, 10.285, 20.117], [8.112, 9.684, 17.918], [4.64, 7.961, 18.332], [6.946, 3.732, 15.521], [8.895, 0.8, 18.298], [1.742, 7.571, 14.629]]}, "run_times": ["melt and quench of 2 cells with the learned potential PET-MAD, 64 runs (172 atoms): 2,232 to 5,396 s each on 4 vCPUs (AMD EPYC, Intel Xeon).", "r²SCAN relaxation, 128 runs (172 atoms): 120 to 1,000 s each on 16 vCPUs (AMD EPYC, Intel Xeon).", "HSE06 single point, 4 runs (172 atoms): 479 to 562 s each on 16 vCPUs (AMD EPYC)."]}